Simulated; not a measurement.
{"material": "amorphous Al₉₀La₁₀ oxide", "family": "amorphous high-κ oxides", "design": {"base": "Al", "second": "La", "second_percent": 10, "third": null, "third_percent": 0, "fourth": null, "fourth_percent": 0, "nitrogen": 0}, "nominal_atomic_percent": {"Al": 36.0, "La": 4.0, "O": 60.0}, "method": "One cell of this glass, which learned potentials quenched from the melt and DFT then relaxed. One cell's values scatter about the glass's. Springs kept the hot anions from pairing. So fast a quench leaves more disorder than a real glass has, and the composition may really crystallise or unmix. VASP then calculated the cells in r²SCAN+rVV10 at one k-point, without spin. A cell counts as relaxed if no force is over 0.15 eV/Å. A learned potential proposes how the ions follow a strain or a field, and directions in which it slides are pinned. That can leave one cell's modulus a fifth too high. The moduli are Voigt's averages, an upper bound. Neighbours are counted within 1.32 times the cation's usual distance to its three nearest anions, and their means are over the cations. The mean bond length averages each kind of bond's median. The formation energy is from the elements' crystals and molecules, whose runs had their own cutoff and k-meshes, with no correction. The electrons' responses are plain r²SCAN's. The spectrum is of independent electrons on a finer mesh, with the empty bands raised by HSE06's shift. Tauc's line is fitted where α is 30,000 to 200,000 per cm, and no gap is given where it ends well below the cells' lowest transitions. The index is at 633 nm, from ε∞ in a finite field, with that spectrum's dispersion.", "check_against_measurements": {"summary": "Against measurements on dense films and bulk glasses of oxides and oxynitrides, this method's mean error, and its root-mean-square error in a change, were: density 1% low and 5% (45 cases); Young's modulus 18% low and 21% (29 cases); index 1% high and 3% (34 cases); dielectric constant κ 3% low and 37% (76 cases); Tauc gap 13% low and 23% (31 cases, and 1 with no value). Over amorphous materials of all sorts, they were 1% high and 2% for 50 bond lengths, and 1% high and 13% for 53 coordination numbers. No formation energy or thermal conductivity was compared.", "properties": {"density": {"bar": "met", "least_change_taken_as_resolved": "12%"}, "Young's modulus": {"bar": "missed, with an error in a change of 21% (23% among films), against a bar of 11% and 64% for predicting no change", "least_change_taken_as_resolved": "26%"}, "refractive index": {"bar": "missed, with an error in a change of 4.1% among films, against a bar of 3.5% and 19% for predicting no change", "least_change_taken_as_resolved": "7%"}, "dielectric constant κ": {"bar": "missed, with an error in a change of 37% (45% among films), against a bar of 15% and 90% for predicting no change", "least_change_taken_as_resolved": "57%"}, "Tauc gap": {"bar": "missed, with an error in a change of 23%, against a bar of 9% and 39% for predicting no change", "least_change_taken_as_resolved": "26%"}, "mean bond length": {"bar": "missed, with an error in a change of 2.7% among films, against a bar of 2% and 22% for predicting no change", "least_change_taken_as_resolved": "4%"}, "mean coordination number": {"bar": "missed, with an error in a change of 13% (15% among films), against a bar of 10% and 69% for predicting no change", "least_change_taken_as_resolved": "17%"}}}, "atoms_in_the_cell": {"Al": 36, "La": 4, "O": 60}, "density_g_per_cm3": 3.623, "youngs_modulus_gpa": 133.32, "mean_coordination": 4.875, "mean_bond_length_angstrom": 1.913, "formation_energy_ev_per_atom": -3.284, "bulk_modulus_gpa": 107.322, "shear_modulus_gpa": 51.556, "failures": [], "structure_from_the_learned_potential": {"cubic_cell_side_angstrom": 10.441, "positions_angstrom": {"Al": [[1.666, 1.453, 1.383], [5.401, 5.552, 2.684], [4.072, 6.822, 5.069], [2.267, 2.749, 3.661], [10.324, 1.635, 7.572], [2.889, 5.387, 8.594], [9.264, 8.992, 7.29], [8.33, 6.166, 6.695], [1.007, 8.005, 2.544], [7.627, 1.707, 1.481], [2.309, 5.457, 3.777], [8.077, 7.632, 2.093], [2.863, 2.225, 9.083], [5.735, 8.628, 3.124], [4.588, 9.958, 8.693], [1.623, 10.122, 7.823], [8.464, 3.105, 9.426], [8.407, 7.429, 9.419], [3.001, 3.953, 0.827], [5.751, 4.844, 5.802], [8.8, 8.591, 4.48], [6.517, 10.063, 6.307], [9.523, 0.085, 10.035], [7.991, 5.382, 4.091], [5.793, 2.13, 7.919], [5.723, 3.335, 0.305], [0.895, 6.705, 6.284], [6.868, 9.539, 10.173], [9.975, 0.705, 2.888], [4.502, 0.807, 1.2], [3.571, 3.379, 6.275], [10.334, 5.811, 8.723], [5.581, 7.376, 7.869], [0.832, 9.581, 5.153], [10.286, 3.986, 5.33], [1.922, 9.484, 10.33]], "La": [[3.744, 0.027, 4.433], [4.126, 7.203, 0.473], [7.606, 2.217, 5.072], [10.094, 4.756, 1.609]], "O": [[6.993, 1.071, 7.24], [8.398, 9.296, 8.913], [4.738, 8.367, 4.519], [5.94, 7.15, 2.159], [5.312, 9.175, 7.217], [9.561, 4.266, 8.776], [0.811, 1.958, 2.968], [5.564, 8.416, 9.472], [10.35, 10.367, 7.02], [9.703, 6.446, 10.252], [2.645, 4.092, 2.535], [3.885, 6.215, 3.301], [1.433, 4.107, 4.654], [2.935, 3.731, 7.923], [9.826, 2.55, 6.201], [5.907, 2.048, 1.53], [10.422, 8.163, 5.779], [7.443, 8.83, 3.309], [8.244, 5.9, 2.396], [9.692, 8.194, 2.719], [7.685, 8.083, 0.461], [2.931, 9.273, 8.833], [10.087, 5.441, 6.29], [2.288, 6.718, 5.249], [1.685, 9.241, 3.624], [8.421, 1.499, 2.974], [2.571, 5.369, 10.338], [9.339, 1.597, 9.036], [3.024, 2.17, 5.157], [7.999, 9.157, 6.083], [1.555, 1.454, 8.153], [4.859, 9.765, 2.126], [2.224, 9.827, 6.2], [7.236, 6.706, 8.177], [2.801, 0.525, 0.286], [3.221, 1.547, 2.452], [7.984, 0.293, 0.516], [0.145, 0.375, 1.167], [9.148, 4.058, 3.993], [4.293, 6.382, 8.624], [8.28, 3.188, 0.74], [6.634, 3.085, 9.201], [9.801, 10.237, 4.377], [1.99, 8.237, 1.053], [0.515, 9.651, 9.324], [1.458, 6.219, 7.962], [5.11, 4.78, 1.132], [4.225, 1.283, 8.143], [5.47, 0.274, 10.102], [1.072, 6.256, 2.795], [8.264, 6.868, 5.007], [6.035, 0.476, 4.859], [9.496, 7.238, 7.855], [6.284, 4.759, 3.978], [4.077, 2.876, 10.286], [5.371, 3.217, 6.571], [1.641, 2.861, 0.278], [7.52, 4.682, 6.114], [5.435, 6.559, 6.243], [3.948, 4.831, 5.369]]}}, "structure_relaxed_by_dft": {"cubic_cell_side_angstrom": 10.446, "positions_angstrom": {"Al": [[1.664, 1.46, 1.384], [5.41, 5.563, 2.678], [4.08, 6.824, 5.072], [2.276, 2.75, 3.66], [10.338, 1.637, 7.576], [2.894, 5.392, 8.593], [9.27, 8.992, 7.292], [8.343, 6.157, 6.7], [1.001, 8.016, 2.554], [7.631, 1.711, 1.471], [2.323, 5.46, 3.785], [8.068, 7.63, 2.1], [2.866, 2.221, 9.088], [5.735, 8.646, 3.125], [4.592, 9.951, 8.704], [1.628, 10.116, 7.831], [8.469, 3.11, 9.422], [8.425, 7.431, 9.425], [2.989, 3.961, 0.826], [5.753, 4.841, 5.798], [8.799, 8.589, 4.486], [6.514, 10.059, 6.312], [9.524, 0.083, 10.035], [7.992, 5.376, 4.108], [5.797, 2.131, 7.918], [5.711, 3.348, 0.3], [0.897, 6.719, 6.287], [6.877, 9.535, 10.179], [9.985, 0.693, 2.89], [4.502, 0.814, 1.196], [3.571, 3.385, 6.272], [10.348, 5.807, 8.731], [5.591, 7.369, 7.875], [0.808, 9.609, 5.178], [10.3, 3.988, 5.335], [1.91, 9.501, 10.347]], "La": [[3.723, 0.014, 4.428], [4.114, 7.209, 0.475], [7.625, 2.191, 5.061], [10.102, 4.757, 1.642]], "O": [[6.996, 1.071, 7.236], [8.405, 9.299, 8.914], [4.741, 8.37, 4.52], [5.947, 7.166, 2.154], [5.312, 9.171, 7.225], [9.533, 4.278, 8.732], [0.813, 1.95, 2.974], [5.579, 8.409, 9.476], [10.36, 10.37, 7.016], [9.711, 6.429, 10.261], [2.644, 4.1, 2.535], [3.893, 6.227, 3.295], [1.443, 4.105, 4.655], [2.94, 3.733, 7.926], [9.842, 2.546, 6.199], [5.91, 2.053, 1.517], [10.418, 8.169, 5.779], [7.442, 8.832, 3.316], [8.237, 5.899, 2.41], [9.689, 8.193, 2.728], [7.706, 8.087, 0.463], [2.932, 9.279, 8.857], [10.096, 5.451, 6.279], [2.293, 6.728, 5.254], [1.65, 9.272, 3.635], [8.432, 1.499, 2.962], [2.57, 5.377, 10.337], [9.346, 1.599, 9.037], [3.04, 2.169, 5.154], [7.998, 9.162, 6.09], [1.561, 1.447, 8.162], [4.844, 9.776, 2.134], [2.226, 9.824, 6.206], [7.255, 6.706, 8.172], [2.799, 0.54, 0.28], [3.225, 1.559, 2.449], [7.986, 0.291, 0.512], [0.146, 0.373, 1.164], [9.169, 4.065, 3.99], [4.295, 6.387, 8.624], [8.311, 3.183, 0.734], [6.633, 3.084, 9.207], [9.78, 10.251, 4.39], [1.99, 8.252, 1.069], [0.511, 9.656, 9.325], [1.462, 6.213, 7.956], [5.111, 4.794, 1.125], [4.236, 1.278, 8.158], [5.465, 0.254, 10.12], [1.079, 6.268, 2.811], [8.268, 6.871, 5.012], [6.026, 0.473, 4.864], [9.518, 7.244, 7.867], [6.28, 4.765, 3.978], [4.069, 2.88, 10.295], [5.37, 3.228, 6.585], [1.629, 2.87, 0.282], [7.53, 4.681, 6.092], [5.441, 6.555, 6.247], [3.949, 4.835, 5.36]]}}, "run_times": ["melt and quench on the learned potential PET-MAD-S 1.6 (with VASP's single points, to correct its pressure), 6 runs (100 atoms): 3,091 to 5,329 s each on 4 vCPUs (AMD EPYC, Intel Xeon).", "r²SCAN+rVV10 relaxation in VASP, 6 runs (100 atoms): 282 to 1,066 s each on 16 vCPUs (AMD EPYC, Intel Xeon).", "r²SCAN response to a field in VASP, 4 runs (100 atoms): 1,455 to 1,834 s each on 16 vCPUs (AMD EPYC).", "r²SCAN+rVV10 force constants in VASP, 4 runs (100 atoms): 581 to 779 s each on 16 vCPUs (AMD EPYC).", "r²SCAN+rVV10 elastic constants in VASP, 6 runs (100 atoms): 718 to 1,383 s each on 16 vCPUs (AMD EPYC, Intel Xeon).", "HSE06 levels in VASP, 4 runs (100 atoms): 159 to 311 s each on 16 vCPUs (AMD EPYC).", "r²SCAN optical spectrum in VASP, 4 runs (100 atoms): 480 to 925 s each on 16 vCPUs (AMD EPYC, Intel Xeon)."]}